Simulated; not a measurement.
{"formula": "C14H17N5O", "space_group": "P-1", "property": "refractive index and optical absorption", "method": {"name": "r²SCAN+rVV10 by independent particles, moved to HSE06's gap, without excitons, local fields, phonons or spin–orbit coupling", "program": "dft", "known_error": "In our tests on three crystals of molecules or rare-gas atoms the refractive index was 6 to 9% too high, partly because their relaxed cells are denser than the measured ones."}, "notes": ["Local fields, which are strong in a molecule or a molecular ion, would lower the index most along its bonds, and can halve the birefringence, though they hardly changed a carbonate's.", "The onsets rest on HSE06's gap, which is too narrow in such crystals, and leave out excitons, which lower a real edge and so take back much of that error, or reverse it. In our two tests, that gap lay 0.3 and 0.4 eV above the measured edge of absorption.", "Coordinates of k are in the reciprocal axes of the conventional cell.", "The remaining notes are on the crystal's structure and ground state.", "In a crystal of molecules, the gap in r²SCAN+rVV10 was typically 35 to 45% narrower than by G₀W₀ in our tests."], "structure": {"cell": {"a": 5.201, "b": 7.623, "c": 16.221, "alpha": 89.79, "beta": 88.16, "gamma": 87.8}, "sites": [["C", "2i", 0.0191, 0.2471, 0.3522], ["C", "2i", 0.02, 0.7361, 0.4936], ["C", "2i", 0.1015, 0.213, 0.6694], ["C", "2i", 0.116, 0.6772, 0.3477], ["C", "2i", 0.1272, 0.7, 0.7982], ["C", "2i", 0.1433, 0.2656, 0.1652], ["C", "2i", 0.1408, 0.2619, 0.0713], ["C", "2i", 0.1462, 0.6925, 0.7068], ["C", "2i", 0.1728, 0.6536, 0.4284], ["C", "2i", 0.1946, 0.1594, 0.5202], ["C", "2i", 0.2549, 0.1338, 0.6037], ["C", "2i", 0.3356, 0.7572, 0.106], ["C", "2i", 0.3982, 0.2471, 0.9358], ["C", "2i", 0.4069, 0.2496, 0.0295], ["H", "2i", 0.0274, 0.1519, 0.0515], ["H", "2i", 0.0377, 0.3807, 0.0493], ["H", "2i", 0.2072, 0.1829, 0.3483], ["H", "2i", 0.2337, 0.6138, 0.2994], ["H", "2i", 0.2076, 0.5752, 0.8217], ["H", "2i", 0.2243, 0.1405, 0.1882], ["H", "2i", 0.2539, 0.8011, 0.8195], ["H", "2i", 0.2698, 0.3676, 0.1856], ["H", "2i", 0.2216, 0.8737, 0.0878], ["H", "2i", 0.2283, 0.6428, 0.089], ["H", "2i", 0.309, 0.0978, 0.4707], ["H", "2i", 0.2861, 0.3628, 0.915], ["H", "2i", 0.2912, 0.1344, 0.916], ["H", "2i", 0.3372, 0.5708, 0.4447], ["H", "2i", 0.3466, 0.7592, 0.173], ["H", "2i", 0.5121, 0.1313, 0.0509], ["H", "2i", 0.5181, 0.3611, 0.0488], ["O", "2i", 0.4088, 0.059, 0.7193], ["N", "2i", 0.1008, 0.7078, 0.5747], ["N", "2i", 0.1997, 0.1652, 0.7403], ["N", "2i", 0.33, 0.6233, 0.5881], ["N", "2i", 0.3564, 0.6144, 0.6672], ["N", "2i", 0.4439, 0.0386, 0.6358]], "relaxed_in": "r²SCAN+rVV10", "starting_structure": "a measured one from the Crystallography Open Database"}, "values": {"refractive_index_at_long_wavelengths": 1.8, "electronic_permittivity": 3.25, "refractive_index_at_589_nm": 1.88, "refractive_index_at_589_nm_by_polarisation": {"at 34° from b": 1.55, "at 46° from c": 1.89, "at 44° from c": 2.15}, "birefringence_at_long_wavelengths": 0.487, "birefringence_at_589_nm": 0.602, "abbe_number": 11, "onset_of_direct_absorption_at_1_per_μm_eV": 3.16, "onset_above_band_gap_eV": 0.03, "onset_of_direct_absorption_at_10_per_μm_eV": 3.29, "direct_absorption_at_589_nm_per_μm": 0, "efficiency_of_an_ideal_solar_cell_0.5_μm_thick_by_direct_absorption_percent": 3.1}, "ground_state": {"method": "r²SCAN+rVV10", "program": "dft", "energy_above_hull_meV_per_atom": 278, "magnetic_order": "none"}, "notes_on_the_results": {"notes": ["Every transition is moved up by 0.70 eV, which makes the least direct gap 3.16 eV, as in HSE06. The band gap in HSE06 is 3.13 eV, and without phonons nothing is absorbed between the two.", "The transition across r²SCAN+rVV10's least direct gap, at a point near k = (0.02, −0.28, 0.44), is weak: its Kane energy 2|p|²/m is 0.13 eV, as a mean over polarisations. The first transition at that point whose mean Kane energy is 1 eV or more lies 1.58 eV higher.", "Some polarisation reaches 1 per μm at 3.16 eV, and at 3.81 eV all of them do, a spread of 0.66 eV. The first polarisation lies at 43° from a and the last at 17° from b, 68° apart.", "Up to 10 eV, the mean ε₂, smoothed by 0.1 eV, has 5 peaks, of which the lowest in energy and the most prominent are 2.6 at 3.6 eV, 2.7 at 4.6 eV, 1.4 at 5.9 eV and 1.6 at 7.3 eV.", "Sunlight (AM1.5G) offers 1.3 mA/cm² above the band gap of 3.13 eV, of which a film 500 nm thick on a mirror, with no reflection at its front, absorbs 1.2. With only the radiative loss of a perfect absorber with that gap, a film's efficiency would be 3.1%.", "The remaining notes are on the crystal's structure and ground state.", "Its volume ends 6% smaller than in the measured structure from which it began. The calculation leaves out thermal and zero-point expansion."]}, "run_times": {"this_property": ["HSE06 single point with band energies (74 atoms, 18 k-points, bands at 9 k-points): 89 s on 32 vCPUs (Intel Xeon).", "r²SCAN+rVV10 single point with independent-particle optics (74 atoms, 30 k-points, 269 bands, k·p interpolation between the k-points): 34 s on 16 vCPUs (AMD EPYC).", "r²SCAN+rVV10 single point with independent-particle optics (74 atoms, 30 k-points, 1 k-point for the optics, 93 empty bands): 55 s on 16 vCPUs (Intel Xeon).", "Together these used 71 vCPU-minutes."]}}